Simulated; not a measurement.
{"formula": "Ag2AlSnTe4", "space_group": "I-4", "property": "band gap", "method": {"name": "HSE06, without phonons or spin–orbit coupling", "program": "dft", "known_error": "In our tests HSE06 left no gap in two magnets that are measured to have one of about 1 eV or more."}, "notes": ["The calculation keeps the crystal's symmetry, so it could miss a gap that needs orbitals or charges to order, or atoms to pair."], "caution": "The crystal's structure or ground state is in some doubt; see the notes after the results.", "values": {"band_gap_eV": 0.0}, "structure": {"cell": {"a": 6.441, "c": 12.686}, "sites": [["Ag", "2a", 0, 0, 0], ["Ag", "2c", 0, 0.5, 0.25], ["Al", "2b", 0, 0, 0.5], ["Sn", "2d", 0, 0.5, 0.75], ["Te", "8g", 0.2272, 0.2512, 0.3843]], "relaxed_in": "r²SCAN+rVV10", "starting_structure": "a calculated one from the Alexandria database"}, "ground_state": {"method": "r²SCAN+rVV10", "program": "dft", "energy_above_hull_meV_per_atom": 96, "band_gap_eV": 0.0, "band_gap_with_spin_orbit_eV": 0.0, "magnetic_order": "ferromagnetic", "kind_of_order_is_decided_in_this_method": false}, "notes_on_the_results": {"notes": ["Neither spin has a gap at the Fermi level in HSE06.", "The remaining notes are on the crystal's structure and ground state.", "The magnetic order is undecided, since no order with opposed spins was tried. DFT often gives a metal weak moments that the real one lacks, so this one's may not be real."]}, "run_times": {"this_property": ["HSE06 single point with band energies (8 atoms, 75 k-points, bands at 6 k-points, spin-polarised): 94 s on 16 vCPUs (AMD EPYC).", "PBEsol+U single point (8 atoms, 16 k-points, spin-polarised): 8 s on 4 vCPUs (AMD EPYC).", "HSE06 single point (8 atoms, 75 k-points, spin-polarised): 3.1 min on 16 vCPUs (AMD EPYC).", "Together these used 75 vCPU-minutes."]}}